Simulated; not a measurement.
{"title": "Infrared bands before and after a step. First ligand exchange, on β-Si₃N₄(0001) with 6.0 NH₂ and 6.0 NH per nm²: SiCl₄ binds at N–H and loses Cl as HCl", "sort": "first ligand exchange", "process": "Steps of this sort occur in a precursor's half-cycle of atomic layer deposition. These molecules and this surface are one of many combinations that were calculated for comparison, and need not be a working process.", "equation": "N–H* + SiCl₄ → N–SiCl₃* + HCl", "notation": "A star marks what is bound to the surface.", "surface": "β-Si₃N₄(0001) with 6.0 NH₂ and 6.0 NH per nm²", "molecules": ["SiCl₄, silicon tetrachloride", "HCl, hydrogen chloride"], "series": [{"series": "on several surfaces: SiCl₄ binds at X–H and loses Cl as HCl", "what_changes": "the surface", "here": "β-Si₃N₄(0001) with 6.0 NH₂ and 6.0 NH per nm²"}, {"series": "on β-Si₃N₄(0001) with 6.0 NH₂ and 6.0 NH per nm²: MCl₄ binds at N–H and loses Cl as HCl", "what_changes": "the central atom M", "here": "Si"}, {"series": "on β-Si₃N₄(0001) with 6.0 NH₂ and 6.0 NH per nm²: SiL₄ binds at N–H and loses L as HL", "what_changes": "the ligand L", "here": "Cl"}, {"series": "on β-Si₃N₄(0001) with 6.0 NH₂ and 6.0 NH per nm²: a precursor of Si binds at N–H and loses Cl as HCl", "what_changes": "the rest of the precursor", "here": "SiCl₄"}, {"series": "on β-Si₃N₄(0001) with 6.0 NH₂ and 6.0 NH per nm²: SiCl₄ loses one Cl after another, the first as it arrives from the gas", "what_changes": "the number of ligands already lost", "here": 0}], "method": {"structures": "The slab was cut from the bulk crystal, with five atomic planes. Its lowest layers are held at the bulk's places, and their cut bonds are capped with H. Its top was annealed with the learned potential PET-MAD-S 1.6, and r²SCAN+rVV10 then chose among several forms. The cell has r²SCAN+rVV10's own lattice constants. The crystal's own narrow channels run straight through the slab, to its held back. A learned potential (or in a few steps a rule) proposed the step's product, and r²SCAN+rVV10 in our DFT code relaxed it and the surface before the step. Lower forms may exist. The periodic cell is 13.16 by 13.16 Å at 120°, with about 10 Å of vacuum along z. For this record each method relaxed all but the 60 held atoms again, in that same cell, by our quasi-Newton optimiser on VASP's forces, to 0.015 eV/Å unless a doubt says otherwise.", "dft": "Plane-wave PAW DFT in VASP 6.6.1, with a cutoff of 520 eV, the Γ point alone, Gaussian smearing of 0.01 eV, a dipole correction, and no spin unless a note says so. A value is r²SCAN+rVV10's unless it names another method.", "vibrations": "Each method's force constants are from central differences of its forces, at ±0.03 Å, or ±0.015 Å for an H on C, N, O, F or another H. Only the atoms whose positions are listed move: the added and the reacting groups, some other groups whose bond to H the step stretches, shortens or turns, and some of the atoms that hold them. The others are held in place, and atoms that a translation of the slab relates share their constants.", "bands": "A band gathers nearby modes with one assignment, and gives their summed intensity and their mean wavenumber, weighted by the intensities of r²SCAN+rVV10's modes. Another method's modes, and those with every moving H replaced by D, are matched by overlap, and left out where that is poor. Modes under 300 cm⁻¹ aren't given, nor the slab's own, nor most that are dark because like groups move out of phase. A band's coupling is the kinetic energy that the held neighbours would have as free masses, as a share of its own. It's stated from 4%, where the band is less sure, and the band is left out from 8%, or from 30% for a ligand's own motion. Some that are given still lie among the slab's own phonons, and would mix with them.", "assignments": "Our code makes the assignments, by each bond's share of the potential energy and the bends' kinetic energies. Shares are rough for bends, and for bonds in a ring or a bridge, so a name with a share under half is unsure too. “On” lists a group's bonded neighbours, and a dash says nothing of a bond's order. Symmetric and antisymmetric compare a bridge's bonds to like atoms, and otherwise the like bonds of the atom that is named first. A skeletal bend changes the directions of the named atom's bonds to heavy atoms. Its share is scaled down above 1100 cm⁻¹, where such motion is mostly recoil. A group is called hydrogen-bonded if its H points towards a C, N, O or F within 2.2 Å, and weakly so within 2.6 Å. Those limits are 2.3 and 2.9 Å for a heavier chalcogen or halogen, and 1.8 and 2.05 Å for a hydride. A force constant is the Cartesian one between the bond's two atoms, along the bond, and not a valence one.", "intensities": "An intensity is the usual double-harmonic one, per mole of cells, for only the named directions of the field. The normal one is from the slope of the whole cell's dipole, so it includes the slab's screening, and is that for a field in the vacuum. That slope is found from the forces in fields of ±0.1 V/Å in PBEsol, and otherwise from the displacements. The in-plane one sums both directions, from PBEsol's Born charges by perturbation theory, with no dipole correction. These are rough on so few k-points, and what their sum misses zero by is taken off the slab's own heavy atoms. ", "anharmonicity": "“With anharmonicity” is an estimate for stretches of H, which takes each bond as a Morse oscillator whose exponent is from DFT's forces at ±0.06 Å, with one exponent for all of a carbon's H. It's rough for hydrogen-bonded groups."}, "known_errors": ["Against 27 measured bands of groups on oxides and nitrides, mostly as powders or films, r²SCAN+rVV10's wavenumbers (with anharmonicity for stretches of H, and otherwise harmonic) are a median 1.5% off, or 27 cm⁻¹, with 11 too high. 25 are within 6%, and the worst is 9% off. Of 24 differences of 20 cm⁻¹ or more between like bands, 19 have the right sign, and their median error is 60%. 2 more measured bands couldn't be matched with a calculated one. 1 hadn't finished, and couldn't turn the verdict. That missed our marks, which were a median of 2.5%, nine in ten within 6%, four signs in five, and differences to 50%.", "Intensities weren't checked on surfaces. In 21 measured bands of 8 small gases, r²SCAN+rVV10's are a median 18% off, and lie between 0.7 and 1.6 times the measured ones, which are themselves unsure by 10 to 20%.", "The former's intensities of over 10 km/mol changed by a median of under 1% (at most 87%).", "The former's intensities of over 10 km/mol changed by a median 3% (at most 25%).", "Wavenumbers are unscaled, and are for this one structure at rest, with its periodic images moving in phase. Overtones, Fermi resonances, line widths, temperature, other conformers and sites, and coupling to groups that are held are all left out."], "before_the_step": {"moving_atoms": "SiN₃H₄", "modes_given": "8 of 24", "bands": [{"assignment": "antisymmetric N–H stretch of weakly hydrogen-bonded NH₂ on Si", "at": "N134", "modes": 1, "harmonic_per_cm": {"r²SCAN+rVV10": 3601, "rev-vdW-DF2": 3492, "PBEsol": 3509}, "with_anharmonicity_per_cm": 3442, "harmonic_with_D_per_cm": 2654, "bond_Å": {"r²SCAN+rVV10": 1.011, "rev-vdW-DF2": 1.021, "PBEsol": 1.023}, "force_constant_eV_per_Å2": 41.9, "hydrogen_bond": "2.24 Å from H to N"}, {"assignment": "symmetric N–H stretch of weakly hydrogen-bonded NH₂ on Si", "at": "N134", "modes": 1, "harmonic_per_cm": {"r²SCAN+rVV10": 3499, "rev-vdW-DF2": 3392, "PBEsol": 3367}, "with_anharmonicity_per_cm": 3340, "harmonic_with_D_per_cm": 2529, "normal_intensity_km_per_mol": {"r²SCAN+rVV10": 0.0, "rev-vdW-DF2": 0.1, "PBEsol": 2.7}, "bond_Å": {"r²SCAN+rVV10": 1.011, "rev-vdW-DF2": 1.021, "PBEsol": 1.023}, "force_constant_eV_per_Å2": 41.9, "hydrogen_bond": "2.24 Å from H to N"}, {"assignment": "N–H stretch of weakly hydrogen-bonded NH on two Si", "at": "N101 N104", "modes": 2, "harmonic_per_cm": {"r²SCAN+rVV10": 3394, "rev-vdW-DF2": 3260, "PBEsol": 3162}, "with_anharmonicity_per_cm": 3222, "harmonic_with_D_per_cm": 2479, "bond_Å": {"r²SCAN+rVV10": 1.021, "rev-vdW-DF2": 1.032, "PBEsol": 1.04}, "force_constant_eV_per_Å2": 38.1, "hydrogen_bond": "2.24 Å from H to N"}, {"assignment": "scissor of NH₂ on Si", "at": "N134", "modes": 1, "harmonic_per_cm": {"r²SCAN+rVV10": 1528, "rev-vdW-DF2": 1479, "PBEsol": 1442}, "harmonic_with_D_per_cm": 1146}, {"assignment": "bend of NH on two Si", "at": "N101 N104", "modes": 2, "harmonic_per_cm": {"r²SCAN+rVV10": 1210, "rev-vdW-DF2": 1185, "PBEsol": 1183}, "range_per_cm": [1206, 1220], "by_field_per_cm": {"normal": 1220, "in_plane": 1210}, "normal_intensity_km_per_mol": {"r²SCAN+rVV10": 20, "rev-vdW-DF2": 18, "PBEsol": 17}, "in_plane_intensity_km_per_mol": {"PBEsol": 400}}, {"assignment": "Si–N stretch of NH₂ on Si", "at": "N134", "share_percent": 79, "mixed_with": "motion of the slab's own bonds (16%)", "modes": 1, "harmonic_per_cm": {"r²SCAN+rVV10": 839, "rev-vdW-DF2": 815, "PBEsol": 821}, "harmonic_with_D_per_cm": 798, "bond_Å": {"r²SCAN+rVV10": 1.728, "rev-vdW-DF2": 1.741, "PBEsol": 1.732}, "force_constant_eV_per_Å2": 20.2}], "strongest_left_out_for_their_coupling": ["symmetric Si–N stretch of NH on two Si", "antisymmetric Si–N stretch of NH on two Si", "bend of NH on two Si", "rock of NH₂ on Si", "wag of NH₂ on Si", "torsion of NH₂ on Si"], "agreement": "rev-vdW-DF2's wavenumbers lie a mean 3.0% below r²SCAN+rVV10's, and it agrees on the order of 2 of 2 pairs of bands 20 to 200 cm⁻¹ apart. PBEsol's wavenumbers lie a mean 3.9% below r²SCAN+rVV10's, and it agrees on the order of 2 of 2 pairs of bands 20 to 200 cm⁻¹ apart."}, "after_the_step": {"moving_atoms": "Si₂N₃H₃Cl₃", "modes_given": "11 of 33", "bands": [{"assignment": "N–H stretch of weakly hydrogen-bonded NH on two Si", "at": "N101", "modes": 1, "harmonic_per_cm": {"r²SCAN+rVV10": 3480, "rev-vdW-DF2": 3361, "PBEsol": 3329}, "with_anharmonicity_per_cm": 3318, "harmonic_with_D_per_cm": 2541, "bond_Å": {"r²SCAN+rVV10": 1.016, "rev-vdW-DF2": 1.026, "PBEsol": 1.03}, "force_constant_eV_per_Å2": 40.0, "hydrogen_bond": "2.46 Å from H to N"}, {"assignment": "N–H stretch of hydrogen-bonded NH on two Si", "at": "N104", "modes": 1, "harmonic_per_cm": {"r²SCAN+rVV10": 3288, "rev-vdW-DF2": 3148, "PBEsol": 3040}, "with_anharmonicity_per_cm": 3099, "harmonic_with_D_per_cm": 2402, "bond_Å": {"r²SCAN+rVV10": 1.026, "rev-vdW-DF2": 1.039, "PBEsol": 1.048}, "force_constant_eV_per_Å2": 36.0, "hydrogen_bond": "2.11 Å from H to N"}, {"assignment": "N–H stretch of hydrogen-bonded NH on two Si", "at": "N134", "modes": 1, "harmonic_per_cm": {"r²SCAN+rVV10": 2987, "rev-vdW-DF2": 2862, "PBEsol": 2698}, "with_anharmonicity_per_cm": 2740, "harmonic_with_D_per_cm": 2186, "bond_Å": {"r²SCAN+rVV10": 1.042, "rev-vdW-DF2": 1.055, "PBEsol": 1.069}, "force_constant_eV_per_Å2": 29.7, "hydrogen_bond": "1.78 Å from H to N"}, {"assignment": "bend of NH on two Si", "at": "N134", "modes": 1, "harmonic_per_cm": {"r²SCAN+rVV10": 1289, "rev-vdW-DF2": 1259, "PBEsol": 1258}}, {"assignment": "bend of NH on two Si", "at": "N104", "modes": 1, "harmonic_per_cm": {"r²SCAN+rVV10": 1226, "rev-vdW-DF2": 1201, "PBEsol": 1203}, "normal_intensity_km_per_mol": {"r²SCAN+rVV10": 0.1, "rev-vdW-DF2": 0.0, "PBEsol": 0.2}}, {"assignment": "bend of NH on two Si", "at": "N101", "modes": 1, "harmonic_per_cm": {"r²SCAN+rVV10": 1176, "rev-vdW-DF2": 1150, "PBEsol": 1136}}, {"assignment": "antisymmetric Si–N stretch of NH on two Si", "at": "N134", "modes": 1, "harmonic_per_cm": {"r²SCAN+rVV10": 1046, "rev-vdW-DF2": 1015, "PBEsol": 1023}, "bond_Å": {"r²SCAN+rVV10": 1.681, "rev-vdW-DF2": 1.693, "PBEsol": 1.69}, "force_constant_eV_per_Å2": 24.4}, {"assignment": "bend of NH on two Si", "at": "N104 N134", "modes": 1, "harmonic_per_cm": {"r²SCAN+rVV10": 942, "rev-vdW-DF2": 953, "PBEsol": 993}, "harmonic_with_D_per_cm": 678, "normal_intensity_km_per_mol": {"r²SCAN+rVV10": 1.7, "rev-vdW-DF2": 1.8, "PBEsol": 4.6}}, {"assignment": "symmetric Si–N stretch of NH on two Si", "at": "N134", "share_percent": 55, "mixed_with": "motion of the slab's own bonds (16%)", "coupling_percent": 6, "modes": 1, "harmonic_per_cm": {"r²SCAN+rVV10": 769, "rev-vdW-DF2": 754, "PBEsol": 782}, "harmonic_with_D_per_cm": 756, "bond_Å": {"r²SCAN+rVV10": 1.725, "rev-vdW-DF2": 1.737, "PBEsol": 1.732}, "force_constant_eV_per_Å2": 18.5}, {"assignment": "antisymmetric Si–Cl stretch of Cl on Si", "at": "Cl162 Cl163 Cl164", "share_percent": 64, "mixed_with": "symmetric Si–N stretch of NH on two Si (18%)", "coupling_percent": 22, "modes": 2, "harmonic_per_cm": {"r²SCAN+rVV10": 568, "rev-vdW-DF2": 551, "PBEsol": 557}, "range_per_cm": [566, 572], "harmonic_with_D_per_cm": 562, "bond_Å": {"r²SCAN+rVV10": 2.049, "rev-vdW-DF2": 2.065, "PBEsol": 2.056}, "force_constant_eV_per_Å2": 13.8}], "strongest_left_out_for_their_coupling": ["antisymmetric Si–N stretch of NH on two Si", "bend of NH on two Si", "symmetric Si–N stretch of NH on two Si", "symmetric Si–Cl stretch of Cl on Si", "skeletal bend at Si on three Cl and N", "skeletal bend at NH on two Si"], "agreement": "rev-vdW-DF2's wavenumbers lie a mean 2.5% below r²SCAN+rVV10's, and it agrees on the order of 8 of 8 pairs of bands 20 to 200 cm⁻¹ apart. PBEsol's wavenumbers lie a mean 2.6% below r²SCAN+rVV10's, and it agrees on the order of 8 of 8 pairs of bands 20 to 200 cm⁻¹ apart."}, "difference_spectrum": {"about": "r²SCAN+rVV10's harmonic spectrum of the moving groups alone, after the step less before, for a field along the normal, with Gaussian lines 20 cm⁻¹ wide at half height. These are its largest peaks above 1110 cm⁻¹ that come from the bands given, each as the km/mol of one line of the same height. A band that only shifts makes a loss beside a gain, though one of the two can be too low or too weak to be listed. Gases aren't included. Nor are any groups that were held, whose intensities can change by as much or more, as an adsorbate screens or turns them.", "peaks": [{"per_cm": 3601, "mostly": "antisymmetric N–H stretch of weakly hydrogen-bonded NH₂ on Si"}, {"per_cm": 3480, "mostly": "N–H stretch of weakly hydrogen-bonded NH on two Si"}, {"per_cm": 3395, "mostly": "N–H stretch of weakly hydrogen-bonded NH on two Si"}, {"per_cm": 3288, "mostly": "N–H stretch of hydrogen-bonded NH on two Si"}, {"per_cm": 2987, "mostly": "N–H stretch of hydrogen-bonded NH on two Si"}, {"per_cm": 1528, "mostly": "scissor of NH₂ on Si"}, {"per_cm": 1289, "mostly": "bend of NH on two Si"}, {"per_cm": 1220, "loss": 20, "mostly": "bend of NH on two Si"}, {"per_cm": 1176, "mostly": "bend of NH on two Si"}], "held_groups": "By PBEsol's forces in fields of ±0.1 V/Å, and with each bond as a local mode, the held bonds' stretches' summed normal intensity goes from 214 to 203 km/mol for 23 N–H."}, "run_times": ["r²SCAN+rVV10 relaxation in VASP, after a rough warm-up in PBEsol, 2 runs (159 to 162 atoms): 695 to 837 s each on 32 vCPUs (AMD EPYC, Intel Xeon).", "r²SCAN+rVV10 force constants and dipole derivatives by finite differences in VASP, after a rough warm-up in PBEsol, 7 runs (159 to 162 atoms): 1,017 to 6,227 s each on 32 vCPUs (AMD EPYC, Intel Xeon).", "rev-vdW-DF2 relaxation in VASP, after a rough warm-up in PBEsol, 2 runs (159 to 162 atoms): 1,132 to 1,133 s each on 16 vCPUs (Intel Xeon).", "rev-vdW-DF2 force constants and dipole derivatives by finite differences in VASP, after a rough warm-up in PBEsol, 6 runs (159 to 162 atoms): 1,343 to 6,517 s each on 16 vCPUs (AMD EPYC).", "PBEsol relaxation in VASP, after a rough warm-up in PBEsol, 2 runs (159 to 162 atoms): 748 to 1,571 s each on 16 vCPUs (AMD EPYC).", "PBEsol force constants and dipole derivatives by finite differences in VASP, after a rough warm-up in PBEsol, 6 runs (159 to 162 atoms): 633 to 3,942 s each on 16 vCPUs (AMD EPYC).", "PBEsol Born charges by perturbation theory in VASP, after a rough warm-up in PBEsol, 2 runs (159 to 162 atoms): 2,401 to 4,001 s each on 16 vCPUs (AMD EPYC, Intel Xeon).", "PBEsol forces in two fields along the normal in VASP, after a rough warm-up in PBEsol, 2 runs (159 to 162 atoms): 367 to 418 s each on 16 vCPUs (AMD EPYC)."]}